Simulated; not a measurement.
{"molecule": "GeMe(NH2)2", "what": "The cross section and rate for the ionisation of diamido(methyl)germanium by electrons, with its polarisability, in the gas", "formula": "CH7GeN2", "ligands": {"Me": "methyl", "NH2": "amido"}, "about": "Each species is calculated as one molecule in vacuum, in its lowest form found. Molecules are chosen to fill series, and some have never been made.", "series": ["The ions of MMe(NH2)2, in the gas", "The ions of Ge(NH2)2X, in the gas", "The ions of GeMeX2, in the gas", "The ions of GeMeₙ(NH2)2, in the gas", "The ions of GeMe₃₋ₙ(NH2)ₙ, in the gas", "The ions of GeMe(NH2)ₙ, in the gas"], "method": {"structure": "The lowest form found of the neutral, a doublet, from starts that the learned potential OrbMol-v2 proposed. It was relaxed in ωB97X-D3(BJ), in PySCF.", "cross_section": "The binary-encounter-Bethe (BEB) model of Kim and Rudd (Phys. Rev. A 50, 3954), a formula with no fitted constant, on the binding and kinetic energies of Hartree–Fock orbitals from PySCF 2.15.1. Those are in def2-TZVP. The level with the largest share (96%) of the orbital that ωB97X-D3(BJ)'s ion lacks is moved to ωB97M-V's vertical ionisation energy, as is any that lies above that, and the others keep Hartree–Fock's energies, which are often too deep. The rates depend strongly on those levels, so they're rougher than the peak. It's the total over all the ions that a collision gives, but leaves out excitation followed by autoionisation. Orbitals of like energies are listed together. Atoms beyond Ne have that basis uncontracted, and SBKJC core potentials, after Huo and Kim (Chem. Phys. Lett. 319, 576). Ionisation from those cores is left out.", "on_G₀W₀'s_levels": "The same sum, on ωB97X-D3(BJ)'s orbitals in that basis, with their binding energies from PySCF's G₀W₀ (density-fitted, by analytic continuation), and with no level moved. Each estimates a band of the photoelectron spectrum, without spin–orbit coupling, though beyond about 20 eV a real band often breaks up into satellites. Levels that DFT puts deeper than 40 eV only keep DFT's energies, and are marked so. A level's make-up is Löwdin's, in the free atoms' orbitals. Each spin has levels of its own, which only roughly stand for the ion's multiplets.", "dipole_and_polarisability": "ωB97M-V without its VV10 term, in PySCF, with all electrons in x2c-TZVPPall and diffuse functions. The polarisability is the electronic part alone, from the dipole in small static fields."}, "checks_against_measurements": ["On 13 measured peak cross sections of main-group molecules (etchants, CO2 and halides of Si, Ga, Ge and Sn), BEB on Hartree–Fock's levels is off by a mean of 1.54 Å² (20.6%), and it misses the limits that were set beforehand (20% in values, 50% in their differences, and 85% of those with the right sign). Its mean signed error is -9.8%, and its largest is 3.71 Å². Its differences between related molecules are 38% off, and 10 of the 11 that are clearly not zero have the right sign. On those 13, BEB on G₀W₀'s levels is off by 22.7%, and misses the limits too. On 7 more (alcohols, oxides of nitrogen and C2H2), which are too few to judge, the two are off by 12.5% and 20.6%, or 16.1% and 19.5% with a rough value for SiMe4.", "The rates, and the cross sections away from the peak, aren't checked.", "On 240 measured photoelectron bands up to 20 eV, of 50 small closed-shell molecules with no metal (matched in order), G₀W₀ is off by a mean of 0.24 eV (1.6%) and at most 1.0 eV, which passes the limit of 3% that was set beforehand. On 58 measured first bands of closed shells, many with heavy atoms, G₀W₀ is off by a mean of 0.15 eV (1.3%) and at most 0.5 eV, which passes the limit of 3% that was set beforehand. Radicals' aren't checked.", "On 16 measured polarisabilities (of hydrides, halides, three metallocenes and OsO4), ωB97M-V is off by a mean of 0.31 Å³ (3.6%), which passes the limit of 6% that was set beforehand, as do its trends. It had no case like this one, so this counts as unchecked."], "vertical_ionisation_energy_eV": {"ωB97M-V": 7.05, "PBE0-D3(BJ)": 7.01, "r²SCAN-D4": 6.96, "B2GP-PLYP-D3(BJ)": 6.96, "CCSD(T)": 6.98}, "Hartree–Fock_orbitals_[binding_eV,kinetic_eV,electrons]": [[8.0, 26.6, 1, "moved to the ionisation energy"], [10.3, 38.9, 1], [11.0, 33.7, 1], [11.3, 41.2, 1], [12.1, 32.2, 2], [12.8, 32.6, 1], [13.9, 37.8, 2], [15.1, 26.1, 3], [15.3, 26.0, 1], [17.1, 34.6, 2], [17.4, 33.7, 2], [18.0, 26.5, 1], [18.7, 24.4, 1], [25.4, 32.1, 2], [29.9, 49.5, 2], [30.6, 45.9, 2], [305.0, 435.9, 2], [422.6, 601.9, 4]], "BEB_cross_section_Å²": {"8 eV": 0.164, "10 eV": 0.505, "12 eV": 0.966, "15 eV": 2.12, "20 eV": 4.58, "30 eV": 8.16, "50 eV": 11.0, "70 eV": 11.6, "100 eV": 11.2, "200 eV": 8.77, "500 eV": 5.09, "1000 eV": 3.07}, "its_peak": {"eV": 72, "Å²": 11.6}, "BEB_rate_coefficient_for_Maxwellian_electrons_m³_per_s": {"kT = 2 eV": {"value": 6.4e-16, "with_the_methods'_highest_and_lowest_ionisation_energies": [6.4e-16, 6.7e-16]}, "kT = 3 eV": {"value": 3.6e-15, "with_the_methods'_highest_and_lowest_ionisation_energies": [3.6e-15, 3.7e-15]}, "kT = 5 eV": {"value": 1.8e-14, "with_the_methods'_highest_and_lowest_ionisation_energies": [1.8e-14, 1.9e-14]}, "kT = 10 eV": {"value": 8.5e-14, "with_the_methods'_highest_and_lowest_ionisation_energies": [8.5e-14, 8.6e-14]}}, "on_G₀W₀'s_levels": {"G₀W₀_levels_[binding_eV,kinetic_eV,electrons,make-up]": [[7.2, 28.7, 1, "37% Ge 4p, 32% N 2p"], [9.5, 40.9, 1, "90% N 2p"], [10.0, 42.4, 1, "91% N 2p"], [10.3, 34.7, 1, "71% N 2p"], [11.0, 33.6, 1, "61% N 2p, 20% Ge 4p"], [11.3, 31.6, 1, "40% C 2p, 26% N 2p"], [11.8, 32.4, 1, "36% C 2p, 30% N 2p"], [13.0, 38.9, 2, "62% N 2p"], [14.3, 26.5, 4, "53% C 2p, 34% H 1s"], [16.1, 35.3, 2, "62% N 2p, 31% H 1s"], [16.4, 34.4, 2, "63% N 2p, 31% H 1s"], [16.9, 25.4, 2, "46% N 2p, 29% Ge 4s"], [22.4, 32.8, 2, "50% C 2s, 36% H 1s"], [26.0, 50.4, 2, "62% N 2s, 28% H 1s"], [26.5, 46.1, 2, "58% N 2s, 26% H 1s"], [279.1, 435.5, 2, "99% C 1s", "DFT's"], [391.4, 601.4, 4, "100% N 1s", "DFT's"]], "BEB_cross_section_Å²": {"8 eV": 0.117, "10 eV": 0.462, "12 eV": 1.16, "15 eV": 2.63, "20 eV": 5.49, "30 eV": 9.42, "50 eV": 12.4, "70 eV": 12.9, "100 eV": 12.4, "200 eV": 9.63, "500 eV": 5.56, "1000 eV": 3.34}, "its_peak": {"eV": 69, "Å²": 12.9}, "BEB_rate_coefficient_for_Maxwellian_electrons_m³_per_s": {"kT = 2 eV": 6.8e-16, "kT = 3 eV": 4.1e-15, "kT = 5 eV": 2.2e-14, "kT = 10 eV": 9.9e-14}, "agreement": "Its first level, at 7.24 eV, is 3% above ωB97M-V's vertical ionisation energy. Its peak is 12% above that on Hartree–Fock's levels, and its rate at kT = 3 eV is 14% above theirs."}, "in_ωB97M-V": {"dipole_moment_D": 1.22, "mean_polarisability_Å³": 10.4}, "atoms_in_ωB97X-D3(BJ)_Å": "Ge 0.000 0.000 0.000; C 1.470 -1.203 0.510; H 2.226 -0.608 1.026; H 1.114 -1.999 1.167; H 1.914 -1.651 -0.379; N -0.477 0.897 1.547; H -1.315 1.461 1.492; H -0.534 0.316 2.373; N 0.678 1.346 -1.080; H 0.604 1.195 -2.077; H 0.322 2.267 -0.857", "run_times": ["ωB97X-D3(BJ) relaxations of a neutral species, with its vibrations, and its single points in four functionals and with spin–orbit coupling, and its ions at that structure, its Hartree–Fock orbitals and its dipole in small fields, in PySCF (11 atoms): 828 s on 4 vCPUs (AMD EPYC).", "ωB97X-D3(BJ) single points of a neutral and its cation, with the neutral's Hartree–Fock orbitals and G0W0 levels, in PySCF (11 atoms): 55 s on 4 vCPUs (AMD EPYC)."]}